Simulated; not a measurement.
{"formula": "NiZr2S4", "space_group": "Fd-3m", "property": "orbital make-up of the electronic states", "method": {"name": "r²SCAN, with Löwdin's projections of the states", "program": "our DFT code", "known_error": "In our tests on 61 crystals, our DFT code and VASP agreed within 0.05 eV on a centre and 1 point on a share nine times in ten, but another choice of orbitals often changes a share by 10 to 60% of itself, and typically moves a centre by 0.1 eV, or by 0.3 for an early metal's d and 0.7 for a metal's p."}, "notes": ["Our DFT code projects the states on free atoms' orbitals, made orthogonal by Löwdin's method, and our own script averages over energy, so counts and shares are approximate.", "A shell's centre is the mean energy of the middle 80% of its filled states, over all its element's atoms, and its marks are the means around their 10% and 90% points. Its count includes its share of the bonds, so a formally empty shell has one too.", "Energies are from the Fermi level, and states are counted down to −12 eV, or −17 for Zr 4d and S 3p. A shell may have gaps between its marks, so its centre is a mean and needn't be a level. Weight in a distant band can pull a mark far out, and the centre too.", "Densities of states are of both spins, and are converged to about 5%, except beside narrow peaks and in dips. Those at the Fermi level are averaged over about 0.1 eV, so beside a steep edge they take in its tail.", "The rest of the states lies in shells that aren't named, such as most elements' outer s, or in no orbital, as between the atoms. Most metals' empty p shells aren't projected on, so their neighbours' counts and shares take in part of that weight."], "values": {"filled_shells": {"Ni 3d": {"electrons_per_atom": 8.9, "centre_eV": -1.11, "lower_mark_eV": -4.0, "upper_mark_eV": -0.3}, "Zr 4d": {"electrons_per_atom": 2.7, "centre_eV": null, "lower_mark_eV": null, "upper_mark_eV": -0.6}, "S 3p": {"electrons_per_atom": 4.6, "centre_eV": -4.2, "lower_mark_eV": -5.7, "upper_mark_eV": -2.3}}, "states_at_the_fermi_level_per_eV_per_atom": 0.22, "mean_states_per_eV_per_atom_in_ranges_from_the_fermi_level": {"−1.5 to 0 eV": 0.95, "−0.3 to 0 eV": 0.51, "0 to 0.3 eV": 0.29, "0 to 1.5 eV": 0.45}, "shares_at_the_fermi_level_percent": {"Ni 3d": 44, "Zr 4d": 32, "S 3p": 18, "the rest": 6}, "states_at_the_fermi_level_per_eV_per_atom_of_its_element": {"Ni 3d": 0.69, "Zr 4d": 0.25, "S 3p": 0.07}}, "structure": {"origin_choice": 2, "cell": {"a": 10.289}, "sites": [["Ni", "8a", 0.125, 0.125, 0.125], ["Zr", "16d", 0.5, 0.5, 0.5], ["S", "32e", 0.249, 0.249, 0.249]], "relaxed_in": "r²SCAN", "starting_structure": "a calculated one from the Alexandria database"}, "ground_state": {"method": "r²SCAN", "program": "our DFT code", "energy_above_hull_meV_per_atom": 65, "magnetic_order": "none"}, "notes_on_the_results": {"notes": ["Part of Zr 4d lies far down, among the s bands, which pull its lower mark down to −10.4 eV, and can pull its centre too, which comes out at −3.89 eV, so neither is given as a value.", "Within 1.5 eV of the Fermi level the density of states, per eV and atom and averaged over about 0.1 eV, is highest (2.28) at −0.95 eV. It stays above half of that from −1.13 to −0.83 eV. Within 1.5 eV of the Fermi level it is lowest (0.034) at the lower end of that range.", "The remaining notes are on the crystal's structure and ground state.", "The crystal lies 65 meV per atom above another structure of this formula, one from the Materials Project in space group Cm."]}, "run_times": {"this_property": ["Our DFT code, r²SCAN single point with density of states (14 atoms, 6×6×6 k-mesh, 11×11×11 k-mesh for the density of states): 14 s on 16 vCPUs (Intel Xeon)."]}}